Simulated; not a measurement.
{"formula": "Zr3Co8In", "space_group": "P3m1", "property": "relaxed structure and formation energy", "method": {"name": "r²SCAN", "program": "dft", "known_error": "On magnetic metals in our tests, it missed measured formation enthalpies by 0.08 eV per atom and volumes by 2% on average. Its competing phases and elements may have used any of our builds. Put on one zero, their energies agreed within 0.13 meV per atom in nine of ten, but about one magnetic run in fifty ended in another state."}, "notes": ["A learned potential took the relaxation's first steps, and DFT finished it. No distortion of lower symmetry was looked for, except any that an order of spins or orbitals brings, so the crystal may be unstable against one.", "The hull is built from a list of measured and predicted phases of these elements, in the same method. Most of those were relaxed by a learned potential and then loosely by DFT, which in a few left the potential's cell as it was.", "In our tests the cohesive energies of 22 transition metals missed by 0.4 eV per atom on average, and a compound carries its elements' errors in proportion.", "The states at the Fermi level are averaged over about 0.1 eV.", "A label such as Zr1 counts that element's sites, in the structure's order.", "The formation energy is relative to ω-Zr (lower in r²SCAN than its usual form), ferromagnetic fcc Co (lower in r²SCAN than its usual form) and tetragonal In.", "Our list of phases has no other structure of this formula, so none was compared.", "r²SCAN puts the magnetic metals Cr, Fe and Co too low in energy beside many of their compounds, so one that has been made can seem unstable, most of all where that element is among its competing phases. In our tests, the formation energies of CoSb, Co₂P, Zr₂Co, HfCo₂, FeGe, FeSi and Cr₃Si lay about 0.1 to 0.2 eV per atom above measured ones, but those of Pt's alloys with Cr or Fe (CrPt₃, FePt, FePt₃ and Fe₃Pt) lay about as far below.", "r²SCAN can give a metal moments that are too large, or that the real one lacks, and can choose the wrong order."], "caution": "Some of these results are doubtful; see the notes after them.", "values": {"formation_energy_eV_per_atom": -0.191, "energy_above_hull_meV_per_atom": 53, "cohesive_energy_eV_per_atom": 4.96, "band_gap_eV": 0.0, "states_at_fermi_level_per_eV_per_atom": 0.96, "unenhanced_sommerfeld_coefficient_mJ_per_K2_per_mol_of_atoms": 2.26, "density_g_per_cm3": 8.54, "volume_Å3_per_atom": 13.93, "magnetic_order": "ferromagnetic", "kind_of_order_is_decided_in_this_method": false, "net_moment_μB_per_formula_unit": 10.46, "dimensions_of_bonding": 3, "is_polar": true, "nearest_neighbours_Å": {"Co–Co": 2.41, "Zr–Co": 2.81, "Co–In": 2.86}, "neighbours": {"Zr1": "12 Co (3 at 2.86, 3 at 2.88 and 6 at 2.91 Å), 3 In at 2.97 Å and 1 Zr at 3.04 Å", "Zr2": "12 Co (6 at 2.85, 3 at 2.86 and 3 at 2.89 Å) and 4 Zr at 3.04 Å", "Zr3": "12 Co (6 at 2.81, 3 at 2.90 and 3 at 2.96 Å), 1 In at 2.98 Å and 3 Zr at 3.04 Å", "Co1": "6 Co (3 at 2.41 and 3 at 2.50 Å) and 6 Zr (3 at 2.86 and 3 at 2.90 Å) [icosahedron]", "Co2": "6 Co (3 at 2.48 and 3 at 2.49 Å), 3 In at 2.86 Å and 3 Zr at 2.86 Å [icosahedron]", "Co3": "6 Co at 2.41 to 2.48 Å, 5 Zr (2 at 2.85, 2 at 2.91 and 1 at 2.96 Å) and 1 In at 2.86 Å [icosahedron]", "Co4": "6 Co at 2.43 to 2.50 Å, 4 Zr (2 at 2.81, 1 at 2.88 and 1 at 2.89 Å) and 2 In at 2.92 Å [icosahedron]", "In": "12 Co (6 at 2.86 and 6 at 2.92 Å) and 4 Zr (3 at 2.97 and 1 at 2.98 Å)"}, "lowest_mixture_of_other_formulas": [{"formula": "Zr6Co23", "space_group": "Fm-3m", "share_of_atoms": 0.569, "formation_energy_eV_per_atom": -0.195, "structure_is_from": "the Materials Project"}, {"formula": "Co2ZrIn", "space_group": "Fm-3m", "share_of_atoms": 0.333, "formation_energy_eV_per_atom": -0.304, "structure_is_from": "the Materials Project"}, {"formula": "ZrCo", "space_group": "Pm-3m", "share_of_atoms": 0.098, "formation_energy_eV_per_atom": -0.318, "structure_is_from": "the Materials Project"}], "energy_above_that_mixture_meV_per_atom": 53}, "structure": {"cell": {"a": 4.888, "c": 8.079}, "sites": [["Zr", "1a", 0, 0, 0], ["Zr", "1a", 0, 0, 0.3762], ["Zr", "1b", "1/3", "2/3", 0.5169], ["Co", "1c", "2/3", "1/3", 0.4351], ["Co", "1c", "2/3", "1/3", 0.9426], ["Co", "3d", 0.4986, 0.5014, 0.1945], ["Co", "3d", 0.8344, 0.1656, 0.689], ["In", "1b", "1/3", "2/3", 0.8864]], "relaxed_in": "r²SCAN", "before_relaxation": {"source": "a calculated one from the Alexandria database", "space_group": "P3m1", "cell": {"a": 4.882, "c": 8.045}, "sites": [["Zr", "1a", 0, 0, 0], ["Zr", "1a", 0, 0, 0.3752], ["Zr", "1b", "1/3", "2/3", 0.5215], ["Co", "1c", "2/3", "1/3", 0.4359], ["Co", "1c", "2/3", "1/3", 0.9406], ["Co", "3d", 0.498, 0.502, 0.1947], ["Co", "3d", 0.8342, 0.1658, 0.6903], ["In", "1b", "1/3", "2/3", 0.8864]]}}, "notes_on_the_results": {"notes": ["The relaxed crystal is itself among the listed phases, one from Alexandria.", "The magnetic order is undecided, since the lowest states are too close to rank with confidence."]}, "run_times": {"relaxation_and_ground_state": ["The learned potential PET-OMat, first guess at the structure, which DFT may not use (12 atoms): 11 s on 4 vCPUs (AMD EPYC).", "r²SCAN single point, 2 runs (12 atoms, spin-polarised): 45 s (75 k-points) and 75 s (243 k-points, light settings) on 4 vCPUs.", "r²SCAN single point (12 atoms, 243 k-points, spin-polarised, light settings): 2.1 min on 16 vCPUs (AMD EPYC).", "r²SCAN relaxation (12 atoms, 288 k-points, spin-polarised, 6 steps): 88 s on 4 vCPUs (Intel Xeon Platinum 8488C).", "r²SCAN single point, 9 runs (12 atoms, light settings): from 13 s (243 k-points) to 54 s (243 k-points, spin-polarised) on 4 vCPUs (AMD EPYC), summing to 5.0 min.", "r²SCAN single point, 12 runs (spin-polarised): from 17 s to 87 s (both of those: 24 atoms, 144 k-points, light settings) on 16 vCPUs (AMD EPYC), summing to 7.5 min.", "r²SCAN single point (12 atoms, 600 k-points, spin-polarised): 28 s on 16 vCPUs (Intel Xeon 6975P-C).", "r²SCAN relaxation, 3 runs (spin-polarised): from 29 s (12 atoms, 288 k-points, 7 steps) to 87 s (24 atoms, 128 k-points, 9 steps) on 16 vCPUs (AMD EPYC), summing to 2.6 min.", "r²SCAN single point with band energies (12 atoms, 600 k-points, bands at 161 k-points, spin-polarised): 33 s on 16 vCPUs (AMD EPYC).", "Together these used 4.1 vCPU-hours."]}}